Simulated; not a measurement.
{"formula": "USe2Br2", "space_group": "C2/m", "property": "electric field gradients and quadrupole couplings", "method": {"name": "r²SCAN+rVV10", "program": "dft", "known_error": "In our tests on 74 crystals, none a known magnet or with a U, 83 quadrupole couplings lay typically 10% from the measured ones, but small ones can be far off, and in four salts with nearly degenerate d orbitals Fe's Mössbauer splittings were mostly 1.6 to 3 times too large."}, "notes": ["The gradients are for atoms at rest. Vzz is the tensor's principal value of largest size. A coupling is the size of eQVzz/h, for the isotope's tabulated quadrupole moment Q (Stone, IAEA, INDC(NDS)-0833, 2021). A site's number counts its element's sites in the structure's order.", "Spin–orbit coupling is left out, which can move the gradients at and beside U. In our tests it moved some heavy elements' by next to nothing, and Bi's in Bi₂Se₃ by over half.", "The gradients are those of the magnetic state, whose order, uneven filling of the orbitals or slight distortion can give a site a gradient or an asymmetry that the structure's symmetry forbids. Where it makes a site's atoms differ, the largest is given. An NQR line leaves out the hyperfine field of that order, which would split it.", "The remaining notes are on the crystal's structure and ground state.", "A partly filled 5f shell has several states in r²SCAN, and a calculation can end in one that is up to 0.1 eV per atom above the lowest, with another gap and another ranking of the magnetic orders.", "The ground state's moments on uranium are the spins alone, without the orbital moments that spin–orbit coupling brings. The real moments on uranium, and their order, may be quite different, or they may vanish.", "r²SCAN puts the filled 5f levels of uranium too high and the empty ones too low, so the real gap may be much wider than r²SCAN's, as it was by 1.5 to 2 eV in our tests of three dioxides.", "r²SCAN+rVV10 can choose the wrong magnetic order, or give one to a crystal that really has none."], "values": {"sites": {"U": {"Vzz_1e21_V_per_m2": null}, "Se1": {"Vzz_1e21_V_per_m2": 50.3, "asymmetry": 0.11}, "Se2": {"Vzz_1e21_V_per_m2": 50.9, "asymmetry": 0.12}, "Br": {"Vzz_1e21_V_per_m2": -10.3, "asymmetry": 0.72, "Vzz_axis": "at 89° to its shortest bond (to U)", "isotope": "79Br", "quadrupole_coupling_size_MHz": 76.8, "highest_NQR_line_MHz": 41.6}}}, "structure": {"cell": {"a": 7.074, "b": 13.21, "c": 7.099, "beta": 111.72}, "sites": [["U", "4g", 0, 0.1453, 0], ["Se", "4i", 0.1359, 0, 0.3333], ["Se", "4i", 0.3338, 0, 0.1334], ["Br", "8j", 0.2689, 0.295, 0.2516]], "relaxed_in": "r²SCAN+rVV10", "starting_structure": "a calculated one from the Alexandria database"}, "ground_state": {"method": "r²SCAN+rVV10", "program": "dft", "energy_above_hull_meV_per_atom": 0, "magnetic_order": "antiferromagnetic"}, "notes_on_the_results": {"notes": ["In 10²¹ V/m², Vzz comes out as −9.84 (asymmetry 0.47) at U. That isn't given as a value, since the f shell may be partly filled, and this calculation can't be relied on for which of its orbitals are filled.", "By Löwdin's projections, Br's p orbital along the axis of Vzz holds 1.83 electrons, and the two across it 1.71 each on average. These counts move charge from anions to cations, so they compare only between sites with like neighbours, and to about 0.03 electron. In our tests an imbalance of under 0.2 electron followed the gradient poorly."]}, "run_times": {"this_property": ["r²SCAN+rVV10 single point with electric field gradients (20 atoms, 80 k-points, spin-polarised): 3.4 min on 16 vCPUs (Intel Xeon).", "r²SCAN+rVV10 single point (20 atoms, 80 k-points, spin-polarised): 2.5 min on 16 vCPUs (Intel Xeon).", "Together these used 93 vCPU-minutes."]}}